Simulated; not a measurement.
{"formula": "La3Pd3Au", "space_group": "C2/m", "property": "orbital make-up of the electronic states", "method": {"name": "r²SCAN, with Löwdin's projections of the states", "program": "our DFT code", "known_error": "In our tests on 61 crystals, our DFT code and VASP agreed within 0.05 eV on a centre and 1 point on a share nine times in ten, but another choice of orbitals often changes a share by 10 to 60% of itself, and typically moves a centre by 0.1 eV, or by 0.3 for an early metal's d and 0.7 for a metal's p."}, "notes": ["Our DFT code projects the states on free atoms' orbitals, made orthogonal by Löwdin's method, and our own script averages over energy, so counts and shares are approximate.", "A shell's centre is the mean energy of the middle 80% of its filled states, over all its element's atoms, and its marks are the means around their 10% and 90% points. Its count includes its share of the bonds, so a formally empty shell has one too.", "Energies are from the Fermi level, and states are counted down to −12 eV, or −17 for La 5d. A shell may have gaps between its marks, so its centre is a mean and needn't be a level. Weight in a distant band can pull a mark far out, and the centre too.", "Densities of states are of both spins, and are converged to about 5%, except beside narrow peaks and in dips. Those at the Fermi level are averaged over about 0.1 eV, so beside a steep edge they take in its tail.", "The rest of the states lies in shells that aren't named, such as most elements' outer s, or in no orbital, as between the atoms. Most metals' empty p shells aren't projected on, so their neighbours' counts and shares take in part of that weight.", "The d shell of La is wide enough to take in part of the neighbours' states, so its weight in the filled states and at the Fermi level can be too high.", "The f shell of La is empty in the free atom, so its count is mixed in from other states, and its weight in the filled states and at the Fermi level depends much on the projection.", "These states are calculated without spin–orbit coupling, which would split Au 5d."], "values": {"filled_shells": {"La 5d": {"electrons_per_atom": 2.1, "centre_eV": -2.24, "lower_mark_eV": -4.8, "upper_mark_eV": -0.2}, "La 4f": {"electrons_per_atom": 0.2, "centre_eV": -2.28, "lower_mark_eV": -4.5, "upper_mark_eV": -0.2}, "Pd 4d": {"electrons_per_atom": 9.3, "centre_eV": -3.12, "lower_mark_eV": -4.1, "upper_mark_eV": -2.1}, "Au 5d": {"electrons_per_atom": 9.6, "centre_eV": -5.12, "lower_mark_eV": -5.5, "upper_mark_eV": -3.4}}, "states_at_the_fermi_level_per_eV_per_atom": 0.7, "mean_states_per_eV_per_atom_in_ranges_from_the_fermi_level": {"−1.5 to 0 eV": 0.45, "−0.3 to 0 eV": 0.66, "0 to 0.3 eV": 0.64, "0 to 1.5 eV": 0.99}, "shares_at_the_fermi_level_percent": {"La 5d": 61, "Pd 4d": 7, "La 4f": 5, "Au 5d": 1, "the rest": 25}, "states_at_the_fermi_level_per_eV_per_atom_of_its_element": {"La 5d": 0.99, "La 4f": 0.089, "Pd 4d": 0.12, "Au 5d": 0.067}}, "structure": {"cell": {"a": 10.999, "b": 4.107, "c": 15.92, "beta": 106.6}, "sites": [["La", "4i", 0.0265, 0, 0.3896], ["La", "4i", 0.1047, 0, 0.9239], ["La", "4i", 0.2285, 0, 0.2243], ["Pd", "4i", 0.3676, 0, 0.4695], ["Pd", "4i", 0.3818, 0, 0.9248], ["Pd", "4i", 0.5029, 0, 0.2243], ["Au", "4i", 0.2695, 0, 0.6271]], "relaxed_in": "r²SCAN", "starting_structure": "a calculated one from the Alexandria database"}, "ground_state": {"method": "r²SCAN", "program": "our DFT code", "energy_above_hull_meV_per_atom": 41, "magnetic_order": "none"}, "notes_on_the_results": {"notes": ["Within 1.5 eV of the Fermi level the density of states, per eV and atom and averaged over about 0.1 eV, is highest (1.64) at +1.40 eV. Within 1.5 eV of the Fermi level it is lowest (0.32) at −0.65 eV."]}, "run_times": {"this_property": ["Our DFT code, r²SCAN single point with density of states (14 atoms, 9×9×9 k-mesh, 17×17×17 k-mesh for the density of states): 6.5 min on 16 vCPUs (AMD EPYC)."]}}